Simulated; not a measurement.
{"formula": "AgZnGaTe3", "space_group": "Cm", "property": "point defect", "of": {"defect": "Zn on Ga's site"}, "method": {"name": "HSE06 supercell at one k-point, with the atoms held where r²SCAN+rVV10 left them after a search in PBEsol, and corrected for its size", "program": "VASP 6.6.1, with our DFT code for the band gap and the permittivities, and pydefect 0.10.1 for the correction", "known_error": "This sort of defect wasn't checked systematically, but donors' levels deeper than 0.1 eV were 0.3 eV from measured ones on average, and anion vacancies' 0.5 eV."}, "notes": ["Charges from +1 to −1 were calculated, in a supercell of 48 atoms whose images lie 10.7 Å apart. There, at one mean-value k-point, away from Γ, VASP relaxed seven defect structures with PBEsol, and then, with r²SCAN+rVV10, the best at each charge that the defect held. A relaxation stops, often at its first step in the second functional, once it is predicted to gain under 4 meV more in the first or 8 meV in the second, and that gain is counted. One that runs out of steps may have up to 50 meV left. The size correction (after Kumagai and Oba) uses a static permittivity of 10.5 to 11.2 by axis, from our DFT code's perturbation theory with r²SCAN. That functional gives this crystal a direct gap of only 0.53 eV, so the permittivity is a rough one, from a coarse k-mesh that avoids the points of high symmetry.", "Only the nearest neighbours are listed, so longer bonds may be left out.", "A shallow level's depth isn't the hybrid's own, since the model takes its mass and permittivity from the study in r²SCAN.", "The remaining notes are on the crystal's structure and ground state.", "r²SCAN+rVV10 puts Cu's and Ag's filled d levels too high, so such a compound's gap is typically 0.6 to 1.1 eV too narrow, and can close.", "With spin–orbit coupling a gap in r²SCAN+rVV10 is usually too narrow, so it needn't be nearer the real one than the gap without."], "structure": {"cell": {"a": 14.475, "b": 4.325, "c": 6.264, "beta": 115.54}, "sites": [["Ag", "2a", 0, 0, 0], ["Zn", "2a", 0.3327, 0, 0.3272], ["Ga", "2a", 0.6645, 0, 0.6748], ["Te", "2a", 0.1719, 0, 0.4286], ["Te", "2a", 0.4971, 0, 0.7254], ["Te", "2a", 0.8269, 0, 0.0819]], "relaxed_in": "r²SCAN+rVV10", "starting_structure": "a calculated one, made by putting other elements into a structure from the Materials Project or the Crystallography Open Database and relaxing it with the learned potential PET-OMat"}, "values": {"host_band_gap_eV": 0.98, "stable_charges": [0, -1], "transition_levels": [{"charges": "0/-1", "above_valence_band_eV": 0.03, "below_conduction_band_eV": 0.94, "kind": "shallow acceptor"}]}, "ground_state": {"method": "r²SCAN+rVV10", "program": "our DFT code", "energy_above_hull_meV_per_atom": 17, "magnetic_order": "none"}, "notes_on_the_results": {"notes": ["VASP then ran HSE06 on two of the defect's structures and on the perfect cell, with the atoms held. Those are the states that were stable in r²SCAN or might become so, and the hybrid hasn't tested any other charge. The valence-band top is the perfect cell's highest level, moved by r²SCAN's step from its k-point to the true top, and the gap of 1.0 eV is HSE06's by our DFT code. These values leave out spin–orbit coupling, which narrows the ground state's gap by 0.11 eV.", "As the Fermi level rises through the gap, the defect's charge goes from 0 to −1. (0/−1) is shallow: no deeper state of its hole was found, and a hydrogen-like model with a calculated band mass of 0.29 free-electron masses binds it by roughly 0.033 eV. No positive state was found to be stable in the gap.", "Counting from the valence-band top, the study from r²SCAN+rVV10's energies, in the same gap, has (0/−1) shallow, about 0.033 eV from the valence-band top by a hydrogen-like model.", "At a charge of −1, it has 4 Te at 2.56 to 2.68 Å, where Ga had 4 Te at 2.58 to 2.69 Å."]}, "run_times": {"this_property": ["Our DFT code, r²SCAN single point, 2 runs (6 atoms): 7 s (48 k-points) and 25 s (192 k-points) on 4 vCPUs (Intel Xeon).", "Our DFT code, r²SCAN single point with band energies, 3 runs (6 atoms, 135 k-points): from 12 s (bands at 4 k-points) to 43 s (bands at 204 k-points) on 4 vCPUs (Intel Xeon 6975P-C), summing to 71 s.", "Our DFT code, HSE06 single point with band energies (6 atoms, 100 k-points, bands at 3 k-points): 87 s on 16 vCPUs (AMD EPYC).", "Our DFT code, HSE06 single point (6 atoms, 100 k-points): 37 s on 16 vCPUs (AMD EPYC 9R45).", "Our DFT code, r²SCAN DFPT permittivity and Born charges with their ground state (6 atoms, 48 k-points): 2.8 min on 4 vCPUs (AMD EPYC 9R45).", "Our DFT code, r²SCAN DFPT Γ-point phonons with their ground state (6 atoms, 48 k-points): 9.1 min on 4 vCPUs (AMD EPYC 9R45).", "pydefect, finite-size charge corrections, 10 runs: 2 s each on 4 vCPUs, summing to 20 s.", "Its runs, timed or not, include those on the perfect crystal, and the semilocal search for the defect's structures."]}}